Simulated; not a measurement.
{"formula": "MgMoRh6", "space_group": "P4/mmm", "property": "electric field gradients and quadrupole couplings", "method": {"name": "r²SCAN", "program": "dft", "known_error": "In our tests on 74 crystals, 83 quadrupole couplings of various elements lay typically 10% from the measured ones, and within 25% four times in five, though small ones can be far off."}, "notes": ["The gradients are for atoms at rest. Vzz is the tensor's principal value of largest size. A coupling is the size of eQVzz/h, for the isotope's tabulated quadrupole moment Q (Stone, IAEA, INDC(NDS)-0833, 2021). A site's number counts its element's sites in the structure's order."], "caution": "Some of these results are doubtful; see the notes after them.", "structure": {"cell": {"a": 5.435, "c": 3.813}, "sites": [["Mg", "1a", 0, 0, 0], ["Mo", "1c", 0.5, 0.5, 0], ["Rh", "2f", 0, 0.5, 0], ["Rh", "4k", 0.2555, 0.2555, 0.5]], "relaxed_in": "r²SCAN", "starting_structure": "a guess, made by putting other elements into another crystal's structure, and relaxing or resizing it with learned potentials"}, "values": {"sites": {"Mg": {"Vzz_1e21_V_per_m2": 0.21, "asymmetry": 0.0, "Vzz_axis": "along c", "isotope": "25Mg", "quadrupole_coupling_size_MHz": 0.99, "highest_NQR_line_MHz": 0.297}, "Mo": {"Vzz_1e21_V_per_m2": -2.94, "asymmetry": 0.0, "isotope": "95Mo", "quadrupole_coupling_size_MHz": 1.56, "highest_NQR_line_MHz": 0.468}, "Rh1": {"Vzz_1e21_V_per_m2": 4.61, "asymmetry": 0.34}, "Rh2": {"Vzz_1e21_V_per_m2": -3.54, "asymmetry": 0.31}}}, "ground_state": {"method": "r²SCAN", "program": "dft", "energy_above_hull_meV_per_atom": 0, "magnetic_order": "none"}, "notes_on_the_results": {"notes": ["At Mo, Rh1 and Rh2, a coarser mesh of k-points may change the gradient by up to a quarter, or by 0.04 × 10²¹ V/m² where it is small."]}, "run_times": {"this_property": ["r²SCAN single point with electric field gradients (8 atoms, 3,388 k-points): 15 s on 16 vCPUs (AMD EPYC).", "r²SCAN single point with electric field gradients (8 atoms, 1,620 k-points): 24 s on 4 vCPUs (AMD EPYC).", "Together these used 5.6 vCPU-minutes."]}}